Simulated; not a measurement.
{"fragment": "CCCCC", "formula": "C5", "face": "γ-TiAl(110)", "about": "Part of a survey of atoms and small clusters of C, B, Si and P, some with N or O, which a precursor or co-reactant might leave in the thermal atomic layer deposition of TiAl on itself. The slab was cut from the crystal at rev-vdW-DF2's lattice (a = 2.808, c = 4.064 Å), and is 8.4 Å thick, with its lowest 57% of atoms held and Al outermost. Its indices are those of the usual four-atom cell, whose a is √2 times that one. In rev-vdW-DF2 it had the lowest surface energy, by only 1 to 3%, of 8 endings of 5 low-index faces that aren't polar, each in its smallest cell, at chemical potentials midway between those of the film's equilibria with its two neighbouring solids. In rev-vdW-DF2's tests of this slab with Cl, CO and an adatom, a finer k-mesh than the energies' moved an energy of adsorption by up to 0.02 eV (1.3%), a wider cell (where the site was the same) by 0.02 eV (1.4%), and more held layers by 0.09 eV (6.0%), where the percentages are of those energies' mean size. The film is taken to be this form of the crystal, though it may grow in another, or be amorphous. The clean slab has no moment in rev-vdW-DF2, but r²SCAN+rVV10 has a magnetic state that is 5 meV an atom lower, which isn't used.", "method": "Plane-wave PAW DFT. rev-vdW-DF2 made the structures and vibrations, from starts that learned potentials proposed, and r²SCAN+rVV10, optB88-vdW and RPBE are single points on those structures. optB88-vdW is close kin to rev-vdW-DF2, so their agreement shows little, and RPBE has no dispersion, so it binds large fragments too weakly. A star marks what is adsorbed. Each fragment is alone in its cell on a clean face, where a film that grows is crowded and rough. Energies are electronic, with no zero-point energy unless they say so. The slab is Al48Ti36, with its lowest 48 atoms held, in a cell of 1.37 nm² by 22.5 Å, with a dipole correction. Its k-mesh is 2×2 shifted for structures and 3×3 for energies, which are extrapolated from a Gaussian smearing of 0.2 eV. Each energy had a search for lower electronic states. rev-vdW-DF2's also tested for a magnet, and the other methods have spin only where it found one. Free molecules and solids were relaxed in rev-vdW-DF2 too, in cells and meshes of their own, and each method has one cutoff for them and the slab. Atoms count as bonded within 1.22 times the sum of their covalent radii plus 0.1 Å, and hollows of different stacking aren't told apart. Wavenumbers are with the slab held still, so by the reduced mass the stretch of a bond to one of its atoms is too low, by up to about half where that atom is much the lighter.", "search": "The learned potential PET-MAD relaxed 112 starts, which were made by docking it at random sites. It then tried 96 changes to the lowest. Another learned potential relaxed 144 more starts. DFT relaxed 2 of the proposed structures.", "known_errors": ["Against 9 binding energies of H, O and small molecules on Ru, Rh and Ir, derived from measurements, the mean absolute error was 0.33 eV (29% of the mean size) in rev-vdW-DF2, 0.49 (43%) in r²SCAN+rVV10, 0.33 (29%) in optB88-vdW and 0.29 (25%) in RPBE. In rev-vdW-DF2, all of them were too strong. RPBE's error is mostly that of NH₃ and two alkanes, which it binds too weakly or not at all. In rev-vdW-DF2, 7 differences between them of over 0.2 eV (0.61 on average) were 25% off, and 100% had the right sign. So rev-vdW-DF2 missed our pass mark (0.2 eV and 25%, with differences under 50% off and 85% right in sign). Trends between faces are barely tested. No measured case had a halogen, a precursor or a large ligand, or was on Mo or a compound.", "No measured case had B, Si, P, a bare cluster or a C–C scission, and the error in an energy of formation grows with each atom.", "A random 75 early fragments were searched again, about three times as hard and from another seed. In rev-vdW-DF2 that found a state over 0.1 eV lower (3% of a mean formation energy) in 6 of them, by at most 0.8 eV. The larger ones among them had had about 50 to 65 starts on PET-MAD, where later ones have 112."], "formation_energy_eV": {"reaction": "5 CH4(g) → CCCCC* + 10 H2(g)", "rev-vdW-DF2": 6.32, "r²SCAN+rVV10": 7.2, "optB88-vdW": 6.29, "RPBE": 8.03, "range": "1.74 eV, 25% of their mean size (0.91 eV without RPBE)", "signs": "agree"}, "formation_energy_per_atom_eV": {"rev-vdW-DF2": 1.26, "r²SCAN+rVV10": 1.44, "optB88-vdW": 1.26, "RPBE": 1.61}, "in_rev-vdW-DF2": {"bonded": "C to 2 Al and 2 Ti (×3); C to 2 Al and 1 Ti (×2)", "bonds_to_the_slab_Å": {"C1–Al(s)": [2.09, 2.11], "C1–Ti(s)": [2.12, 2.17], "C2–Al(s)": [2.16, 2.22], "C2–Ti(s)": [2.19], "C3–Al(s)": [2.04, 2.41], "C3–Ti(s)": [2.47, 2.47], "C4–Al(s)": [2.16, 2.23], "C4–Ti(s)": [2.19], "C5–Al(s)": [2.08, 2.12], "C5–Ti(s)": [2.12, 2.17]}, "own_bonds_Å": {"C1–C2": 1.42, "C2–C3": 1.47, "C3–C4": 1.47, "C4–C5": 1.43}, "bader_charge_e": -5.89, "bader_charges_e": {"C1": -1.55, "C2": -0.98, "C3": -0.82, "C4": -0.98, "C5": -1.55}, "work_function_eV": {"clean": 4.29, "with_it": 4.27}, "d_band_centre_of_the_bonded_atoms_when_clean_eV": 1.13, "largest_move_of_a_slab_atom_Å": 0.22, "wavenumbers_cm-1": "286 305 366 404 418 434 490 503 524 572 574 862 992 1198 1204", "poses_and_their_eV_above_it_on_the_structures_mesh": [["C to 2 Al and 2 Ti (×3); C to 2 Al and 1 Ti (×2)", 0.0], ["C to 2 Al and 2 Ti; C to 1 Al and 1 Ti (×2); C to 1 Al and 2 Ti; C to 2 Al and 1 Ti", 0.85]], "structure_Å": "C1 0.00 0.00 0.28; C2 -0.50 -1.29 0.62; C3 0.21 -2.57 0.55; C4 -0.50 -3.85 0.62; C5 0.00 -5.14 0.28; Ti(s) 0.02 -1.23 -1.51; Ti(s) -0.01 1.56 -1.17; Al(s) -2.08 0.21 0.13; Al(s) 2.09 0.24 0.10; Al(s) -2.15 -2.57 0.08; Ti(s) 0.02 -3.91 -1.51; Al(s) 2.21 -2.57 0.15; Al(s) -2.07 -5.35 0.13; Ti(s) -0.02 -6.70 -1.16; Al(s) 2.09 -5.38 0.10"}, "run_times": ["a search for a fragment's poses with the learned potential PET-MAD (89 atoms): 501 s on 16 vCPUs (AMD EPYC).", "relaxations with a learned potential, and not DFT (89 atoms): 24 s on one shared H100.", "rev-vdW-DF2 relaxation of a slab, 3 runs (84 to 89 atoms): 24 to 134 s each on 16 vCPUs (AMD EPYC, Intel Xeon).", "rev-vdW-DF2 single point on a slab, with a search for lower electronic states, 3 runs (84 to 89 atoms): 16 to 919 s each on 16 vCPUs (AMD EPYC, Intel Xeon).", "r²SCAN+rVV10 single point on a slab, with a search for lower electronic states, 2 runs (84 to 89 atoms): 80 to 115 s each on 16 vCPUs (AMD EPYC).", "optB88-vdW single point on a slab, with a search for lower electronic states, 2 runs (84 to 89 atoms): 35 to 44 s each on 16 vCPUs (AMD EPYC).", "RPBE single point on a slab, with a search for lower electronic states, 2 runs (84 to 89 atoms): 23 to 89 s each on 16 vCPUs (AMD EPYC, Intel Xeon).", "rev-vdW-DF2 force constants of an adsorbate by finite differences in the DFT code (89 atoms): 410 s on 16 vCPUs (AMD EPYC)."]}